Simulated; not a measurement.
{"formula": "SrRhPdSb2", "space_group": "P4/nmm", "property": "magnetic ground state among collinear orders", "method": {"name": "r²SCAN", "program": "dft", "known_error": "On metals with no moment on V to Ni or in an f shell in our tests, it told rightly whether a magnet has a net moment or is an antiferromagnet in 4 of 7, gave moments to 7 of 18 that have no magnetic order, and made weak magnets' moments several times too large. Its competing phases and elements may have used any of our builds. Put on one zero, their energies agreed within 0.13 meV per atom in nine of ten, but about one magnetic run in fifty ended in another state."}, "notes": ["The moments are spins alone, and a site's is that within a sphere whose radius is about 0.4 of its atom's shortest bond.", "The values with spin–orbit coupling rest on a further run, with no atom moved and the spins started along c. All the others leave it out.", "The magnetic orders were compared without spin–orbit coupling, which is strong on Rh, and can change which is lowest."], "caution": "Some of these results are doubtful; see the notes after them.", "structure": {"origin_choice": 2, "cell": {"a": 4.578, "c": 10.896}, "sites": [["Sr", "2c", 0.25, 0.25, 0.2442], ["Rh", "2a", 0.75, 0.25, 0], ["Pd", "2c", 0.25, 0.25, 0.6356], ["Sb", "2b", 0.75, 0.25, 0.5], ["Sb", "2c", 0.25, 0.25, 0.8784]], "relaxed_in": "r²SCAN", "starting_structure": "a calculated one from the Open Quantum Materials Database"}, "values": {"magnetic_order": "antiferromagnetic", "kind_of_order_is_decided_in_this_method": false, "net_moment_μB_per_formula_unit": 0.0, "site_moments_μB": {"Rh": [0.34, -0.34]}, "with_spin_orbit": {"sizes_of_spin_moments_μB": {"Rh": 0.37}}, "without_it_on_the_same_k_points": {"sizes_of_spin_moments_μB": {"Rh": 0.38}}, "list_of_orders": [{"order": "parallel spins", "energy_meV_per_magnetic_atom": -8.4}, {"order": "the ground state's order (spins opposed in all of the Rh–Rh pairs at 10.82 Å)", "energy_meV_per_magnetic_atom": -8.3}, {"order": "no moments", "energy_meV_per_magnetic_atom": 0}]}, "ground_state": {"method": "r²SCAN", "program": "dft", "energy_above_hull_meV_per_atom": 32}, "notes_on_the_results": {"notes": ["By their coarse meshes of k-points, the list's energies can be several meV off.", "The crystal lies 32 meV per atom above another structure of this formula, one from OQMD in space group P4/nmm too but with its atoms arranged differently.", "The magnetic order is undecided, since the lowest states are too close to rank with confidence. One of them has a net moment of 0.4 μB per formula unit, and the values are for another. Spins are parallel out to 10.24 Å, and opposed in all of the Rh–Rh pairs at 10.90 Å and in all at 11.37 Å. The spins form alternating (001) layers, 10.9 Å apart. Only some starts reach its moments, and DFT often gives such a metal moments that the real one lacks, so this one's may not be real.", "This is the lowest state found from 11 collinear starts. The list's distances and energies, per Rh, are from rougher runs with fewer k-points, on the structure relaxed from parallel spins. With the two compared states relaxed and with the full k-points, this state lies 1.4 meV per Rh below the state without moments."]}}